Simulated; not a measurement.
{"material": "I4₁/amd Sn(100) on I4/mcm Ta₂Ni(101)", "family": "joints between two conductors", "design": {"substrate": "Ta2Ni", "film": "Sn", "fit": 1}, "method": "One abrupt interface between two stoichiometric slabs in vacuum, at 0 K, with the film strained to the substrate. Indices are on the axes of each space group's standard setting. Each crystal was relaxed beforehand in r²SCAN+rVV10 in VASP. The learned potential PET-MAD ranked its faces and endings, and with D3 chose the arrangement, and but for magnetic metals and some other magnets set the film's thinning and inner displacements and each slab's far face, which DFT holds as they are. r²SCAN+rVV10 in our DFT code (PAW, 480 eV, dipole correction) relaxed up to 6 Å on each side of the interface, and the same atoms of each slab alone, for up to three pairs of endings. The values are those of the pair with the highest work of separation less the cost of its two cuts, which is the potential's less what the bare slabs gain in DFT.", "check_against_measurements": {"summary": "The works were compared with published values for 30 pairs. The 6 pairs of solid elements, whose values rest on estimated surface energies, were 0.27 J/m² off (root mean square), but the 24 of a metal on a carbide, nitride or boride, mostly measured as liquid drops and then raised by 28% (the median by which the solid metals' calculated surface energies exceed their liquids' measured surface tensions), were 1.3 J/m² too high on average, and their differences hardly beat predicting none (1.15 against 1.26 J/m²). The work functions of 41 faces, nearly all of elements, were 0.31 eV off, and 0.11 eV too low on average. Works between other compounds, and the distance, are unchecked. About a fifth of the library was added after this comparison: most of its magnets, ordered alloys and semimetals, every crystal of over 24 atoms, and those with Pr, Nd or a noble gas.", "properties": {"work of separation": {"bar": "missed, with an error in a change of 1.18 J/m², against a bar of 0.45 and 1.44 for predicting no change", "least_change_taken_as_resolved": "1.45 J/m²"}, "contact potential": {"bar": "missed, with an error in a change of 0.41 eV, against a bar of 0.30 and 0.82 for predicting no change", "least_change_taken_as_resolved": "0.45 eV"}}}, "warnings": ["Nothing tests how far the two crystals would react in time, or whether this interface could be grown. Other faces, endings or oxygen contents can give very different values."], "caution": "Some of these results are doubtful; see the notes after them.", "substrate": {"formula": "Ta2Ni", "space_group": "I4/mcm", "lattice_lengths_A": [6.167, 6.167, 4.831], "face": "(101)", "cells_in_the_ending": 1, "outer_planes_before_relaxing": "Ta, Ni at 0.3 Å, Ta at 0.7 Å, Ta at 1.9 Å", "on_the_relaxed_bare_face": "each element's outermost atom lies at a depth of 0.0 Å for Ta and 0.1 Å for Ni", "bare_work_function_eV": 4.44}, "film": {"formula": "Sn", "space_group": "I4_1/amd", "lattice_lengths_A": [5.836, 5.836, 3.185], "face": "(100)", "cells_in_the_ending": 1, "outer_planes_before_relaxing": "Sn₂, Sn₂ at 2.9 Å", "note": "The lattice lengths are the unstrained crystal's, and the bare levels the strained film's.", "bare_work_function_eV": 3.95}, "fit": "4 cells of Sn(100) on 3 of Ta₂Ni(101), with [001] along [010], in 72.5 Å² and 95 atoms; the film is strained by +0.7% and −3.2% in the plane and +1.0% along its normal", "values": {"work_of_separation_J_per_m2": 3.14, "shortest_distance_across_A": 2.52, "contact_potential_eV": -0.48}, "standard_errors": {}, "definitions": {"work_of_separation_J_per_m2": "The energy to part the interface into two relaxed slabs, with the film still strained.", "shortest_distance_across_A": "The shortest distance between an atom of the substrate and one of the film.", "contact_potential_eV": "The film's work function less the substrate's, on the bare faces that join."}, "search": ["the learned potential PET-MAD, with D3's dispersion, relaxed 30 placings of 3 pairs of endings, and has a work of separation of 3.28 J/m² for this one", "Ta₂Ni ends, before relaxing and in one cell of its face, in Ta, Ni at 0.3 Å, Ta at 0.7 Å, Ta at 1.9 Å", "Sn ends, before relaxing and in one cell of its face, in Sn₂, Sn₂ at 2.9 Å"], "other_endings": ["in the same DFT with Ta₂Ni ending in Ni, Ta at 0.3 Å, Ta at 1.6 Å, Ni at 1.9 Å, which ranks 0.09 J/m² behind: contact potential −0.02 eV and work of separation 3.29 J/m², with a bare work function of 3.97 eV for Ta₂Ni and Sn–Ni nearest across (its joined cell's furthest atom, of Sn, moved 2.59 Å; less sure, for a rearranged joined cell, the start of a reaction or of mixing and a slab that may have changed form)", "in the same DFT with Ta₂Ni ending in Ta, Ta at 1.2 Å, Ni at 1.6 Å, Ta at 1.9 Å, which ranks 0.37 J/m² behind: contact potential +0.51 eV and work of separation 3.02 J/m², with a bare work function of 3.45 eV for Ta₂Ni and Sn–Ni nearest across (its joined cell's furthest atom, of Sn, moved 2.90 Å; less sure, for a rearranged joined cell and a slab that may have changed form)"], "bonding": "shortest distance across 2.52 Å (Sn–Ni, the film's atom first); contacts within 1.17 times their covalent radii and 0.7 Å of both atoms' shortest: Sn–Ni 11.0 per nm² at 2.52–2.84 Å, Sn–Ta 33.1 per nm² at 2.70–3.33 Å", "structure": {"cell_A": [[-3.814, 4.846, 0.0], [-7.326, -9.691, 0.0], [0.0, 0.0, 35.84]], "symbols": "Ta Ni Ta Ta Ni Ta Ta Ni Ta Ta Ni Ta Ta Ni Ta Ta Ni Ta Ta Ni Ta Ta Ni Ta Ta Ni Ta Ta Ni Ta Ta Ni Ta Ta Ni Ta Ta Ni Ta Ta Ni Ta Ta Ni Ta Ta Ni Ta Ta Ni Ta Ta Ni Ta Ta Ni Ta Ta Ni Ta Ta Ni Ta Sn Sn Sn Sn Sn Sn Sn Sn Sn Sn Sn Sn Sn Sn Sn Sn Sn Sn Sn Sn Sn Sn Sn Sn Sn Sn Sn Sn Sn Sn Sn Sn", "substrate_atoms": 63, "positions_from_the_learned_potential_A": [[-5.92, 0.55, 6.65], [-4.6, -3.71, 6.79], [-3.37, -1.44, 7.27], [-4.77, 2.84, 8.35], [-5.84, -4.61, 8.71], [-3.38, -3.91, 9.02], [-3.36, -1.42, 10.24], [-0.88, -0.69, 10.58], [-5.76, -3.28, 10.94], [-3.34, -3.88, 12.13], [-2.06, -1.62, 12.47], [-4.55, -0.91, 12.82], [-5.72, -3.26, 14.0], [-3.23, -2.54, 14.36], [-1.95, -0.3, 14.72], [-4.5, -0.86, 15.92], [-4.41, -3.5, 16.23], [-5.73, 2.08, 16.59], [-1.94, -0.28, 17.79], [-5.57, -4.47, 18.13], [-4.4, -2.2, 18.32], [-0.93, 0.55, 6.65], [-3.43, 1.14, 6.79], [-9.52, -6.28, 7.27], [-7.12, -6.86, 8.35], [-4.67, 0.24, 8.71], [-2.21, 0.94, 9.02], [-9.52, -6.27, 10.24], [-7.03, -5.53, 10.58], [-4.59, 1.57, 10.94], [-2.17, 0.97, 12.13], [-8.21, -6.47, 12.47], [-3.38, 3.94, 12.82], [-4.55, 1.58, 14.03], [-2.08, 2.3, 14.38], [-8.13, -5.14, 14.7], [-3.36, 3.98, 15.95], [-3.25, 1.35, 16.31], [-8.1, -7.6, 16.59], [-8.11, -5.09, 17.71], [-4.38, 0.4, 18.34], [-3.16, 2.73, 18.4], [-7.09, -4.3, 6.65], [-9.58, -3.71, 6.79], [-8.35, -1.44, 7.27], [-5.95, -2.01, 8.35], [-10.82, -4.61, 8.71], [-8.37, -3.91, 9.02], [-8.35, -1.42, 10.24], [-5.86, -0.69, 10.58], [-6.93, -8.12, 10.94], [-8.32, -3.88, 12.13], [-7.04, -1.62, 12.47], [-5.72, -5.75, 12.82], [-6.91, -8.11, 14.02], [-8.23, -2.55, 14.35], [-6.92, -0.3, 14.71], [-5.7, -5.71, 15.87], [-9.43, -3.48, 16.25], [-6.9, -2.75, 16.53], [-6.89, -0.29, 17.79], [-10.64, -4.38, 18.3], [-5.5, -7.03, 18.33], [-9.73, -4.06, 29.19], [-2.64, 1.19, 29.19], [-1.9, 0.25, 26.38], [-6.62, -7.99, 26.38], [-9.6, -4.18, 23.52], [-2.71, 1.27, 23.49], [-2.91, 0.92, 20.55], [-7.86, -7.13, 19.81], [-5.11, -0.42, 29.19], [-5.35, -4.87, 29.19], [-4.61, -5.8, 26.38], [-5.82, 0.49, 26.38], [-5.13, -0.44, 23.54], [-5.27, -4.96, 23.26], [-4.66, -5.09, 20.42], [-5.91, 2.01, 19.6], [-7.82, -6.48, 29.19], [-4.55, 3.61, 29.19], [-3.8, 2.68, 26.38], [-8.53, -5.57, 26.38], [-7.71, -6.68, 22.89], [-4.58, 3.66, 23.53], [-0.57, -0.72, 20.63], [-9.15, -4.35, 20.49], [-3.21, -2.84, 29.19], [-7.26, -2.44, 29.19], [-6.51, -3.38, 26.38], [-3.91, -1.93, 26.38], [-3.21, -2.82, 23.51], [-7.16, -2.57, 23.52], [-6.87, -2.9, 19.55], [-5.36, -0.73, 20.63]], "relaxed_positions_A": [[-5.92, 0.55, 6.65], [-4.6, -3.71, 6.79], [-3.37, -1.44, 7.27], [-4.77, 2.84, 8.35], [-5.84, -4.61, 8.71], [-3.38, -3.91, 9.02], [-3.36, -1.42, 10.24], [-0.88, -0.69, 10.58], [-5.76, -3.28, 10.94], [-3.34, -3.88, 12.13], [-2.06, -1.62, 12.47], [-4.55, -0.91, 12.82], [-5.7, -3.26, 14.01], [-3.21, -2.54, 14.38], [-1.93, -0.29, 14.74], [-4.48, -0.85, 15.95], [-4.38, -3.48, 16.24], [-5.69, 2.08, 16.62], [-1.9, -0.27, 17.82], [-5.55, -4.46, 18.11], [-4.37, -2.21, 18.35], [-0.93, 0.55, 6.65], [-3.43, 1.14, 6.79], [-9.52, -6.28, 7.27], [-7.12, -6.86, 8.35], [-4.67, 0.24, 8.71], [-2.21, 0.94, 9.02], [-9.52, -6.27, 10.24], [-7.03, -5.53, 10.58], [-4.59, 1.57, 10.94], [-2.17, 0.97, 12.13], [-8.21, -6.47, 12.47], [-3.38, 3.94, 12.82], [-4.54, 1.59, 14.03], [-2.06, 2.31, 14.4], [-8.11, -5.13, 14.72], [-3.35, 3.99, 15.98], [-3.23, 1.37, 16.31], [-8.06, -7.59, 16.62], [-8.08, -5.08, 17.76], [-4.32, 0.41, 18.34], [-3.07, 2.75, 18.41], [-7.09, -4.3, 6.65], [-9.58, -3.71, 6.79], [-8.35, -1.44, 7.27], [-5.95, -2.01, 8.35], [-10.82, -4.61, 8.71], [-8.37, -3.91, 9.02], [-8.35, -1.42, 10.24], [-5.86, -0.69, 10.58], [-6.93, -8.12, 10.94], [-8.32, -3.88, 12.13], [-7.04, -1.62, 12.47], [-5.72, -5.75, 12.82], [-6.89, -8.09, 14.02], [-8.21, -2.55, 14.37], [-6.9, -0.29, 14.72], [-5.67, -5.7, 15.89], [-9.4, -3.47, 16.26], [-6.88, -2.75, 16.56], [-6.86, -0.29, 17.82], [-10.61, -4.36, 18.33], [-5.45, -7.0, 18.34], [-9.71, -4.0, 29.21], [-2.63, 1.25, 29.2], [-1.88, 0.31, 26.4], [-6.6, -7.93, 26.4], [-9.5, -4.21, 23.5], [-2.67, 1.3, 23.52], [-2.82, 0.99, 20.6], [-7.77, -7.05, 19.89], [-5.1, -0.36, 29.21], [-5.34, -4.81, 29.2], [-4.59, -5.75, 26.4], [-5.8, 0.55, 26.4], [-5.09, -0.43, 23.57], [-5.27, -4.91, 23.25], [-4.58, -4.99, 20.41], [-5.88, 2.01, 19.62], [-7.8, -6.42, 29.21], [-4.53, 3.67, 29.2], [-3.79, 2.73, 26.4], [-8.51, -5.51, 26.4], [-7.64, -6.7, 22.94], [-4.55, 3.69, 23.55], [-0.54, -0.74, 20.66], [-9.11, -4.28, 20.54], [-3.19, -2.79, 29.21], [-7.24, -2.39, 29.2], [-6.49, -3.32, 26.4], [-3.9, -1.88, 26.4], [-3.16, -2.8, 23.41], [-7.13, -2.52, 23.48], [-6.83, -2.87, 19.58], [-5.27, -0.7, 20.66]], "largest_force_eV_per_A": 0.036}, "notes_on_the_results": {"warnings": ["The joined cell has rearranged, moving an atom of Sn in Sn by 2.0 Å, and another search could end elsewhere.", "In the joined cell, through much of the slab of Sn, some distances between neighbours have changed by about 0.4 Å beyond any strain, so it may no longer have the structure that is named."]}, "run_times": ["structure search with the learned potential PET-MAD and D3 (95 atoms): 171 s on 16 vCPUs (AMD EPYC).", "r²SCAN+rVV10 relaxation of a slab in our DFT code, 7 runs (32 to 95 atoms): 35 to 378 s each on 16 vCPUs (AMD EPYC, Intel Xeon).", "r²SCAN+rVV10 single point of a slab in our DFT code, 7 runs (32 to 95 atoms): 39 to 301 s each on 16 vCPUs (AMD EPYC, Intel Xeon)."]}